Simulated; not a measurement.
{"formula": "K3AuI2", "space_group": "Immm", "property": "band gap", "method": {"name": "HSE06, without phonons or spin–orbit coupling, but for the values that name the coupling", "program": "dft", "known_error": "In our tests on 150 semiconductors to which it gave 1 to 4 eV, HSE06 missed the measured gap by 0.3 eV on average, and was up to about 1 eV too narrow in ionic ones."}, "notes": ["HSE06's band edges were sought on its k-mesh, at points where the ground state's bands lie at or near their edges, and where its own levels pointed to a narrower gap. So a place that symmetry doesn't fix is usually taken from those bands, and is only rough.", "The change that spin–orbit coupling makes to the gap is from HSE06 made self-consistent with it.", "In our tests on 16 gaps under 4 eV, HSE06 with the coupling was 0.2 eV narrower than measured on average, and it can be 1 eV narrower in an ionic crystal.", "Coordinates of k are in the reciprocal axes of the conventional cell."], "values": {"band_gap_eV": 3.96, "gap_type": "indirect, but nearly direct", "valence_top_at": "zone-boundary point k = (0.5, 0.5, 0.5)", "conduction_bottom_at": "near k = (0.5, 0.25, 0)", "least_direct_gap_eV": 3.99, "least_direct_gap_at": "zone-boundary point k = (0.5, 0.5, 0)", "band_gap_with_spin_orbit_eV": 3.9, "least_direct_gap_with_spin_orbit_eV": 3.91}, "structure": {"cell": {"a": 4.854, "b": 6.89, "c": 14.577}, "sites": [["K", "2a", 0, 0, 0], ["K", "4i", 0, 0, 0.3421], ["Au", "2d", 0.5, 0, 0.5], ["I", "4j", 0.5, 0, 0.169]], "relaxed_in": "r²SCAN+rVV10", "starting_structure": "a calculated one from the Alexandria database"}, "ground_state": {"method": "r²SCAN+rVV10", "program": "dft", "energy_above_hull_meV_per_atom": 53, "band_gap_eV": 3.73, "band_gap_with_spin_orbit_eV": 3.64, "magnetic_order": "none"}, "run_times": {"this_property": ["HSE06 single point with band energies, 2 runs (6 atoms): 9 s (16 k-points, bands at 2 k-points) and 19 s (32 k-points, bands at 4 k-points) on 16 vCPUs (Intel Xeon).", "HSE06+SOC single point with band energies (6 atoms, 16 k-points, bands at 2 k-points): 27 s on 16 vCPUs (AMD EPYC).", "Together these used 15 vCPU-minutes."]}}